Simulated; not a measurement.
{"formula": "RbCuInF6", "space_group": "Imma", "property": "magnetic ground state among collinear orders", "method": {"name": "r²SCAN", "program": "dft", "known_error": "On insulators without a U in our tests, it told rightly whether a magnet has a net moment or is an antiferromagnet in 124 of 135, missed measured ordered moments by 0.4 μB on average, and gave an order to 9 of 22 that really have none. Its competing phases and elements may have used any of our builds. Put on one zero, their energies agreed within 0.13 meV per atom in nine of ten, but about one magnetic run in fifty ended in another state."}, "notes": ["The moments are spins alone, and a site's is that within a sphere whose radius is about 0.4 of its atom's shortest bond."], "caution": "Some of these results are doubtful; see the notes after them.", "structure": {"cell": {"a": 7.139, "b": 7.782, "c": 10.969}, "sites": [["Rb", "4e", 0, 0.25, 0.5623], ["Cu", "4c", 0.25, 0.25, 0.25], ["In", "4a", 0, 0, 0], ["F", "4e", 0, 0.25, 0.2955], ["F", "4e", 0, 0.25, 0.9256], ["F", "16j", 0.2169, 0.0616, 0.1164]], "relaxed_in": "r²SCAN", "starting_structure": "a calculated one from the Alexandria database"}, "values": {"magnetic_order": "antiferromagnetic", "kind_of_order_is_decided_in_this_method": true, "net_moment_μB_per_formula_unit": 0.0, "site_moments_μB": {"Cu": [0.76, -0.76]}, "list_of_orders": [{"order": "spins opposed in all of the Cu–Cu pairs at 3.56 Å and none at 6.73 Å", "energy_meV_per_magnetic_atom": -43}, {"order": "spins opposed in all of the Cu–Cu pairs at 3.56 Å and half at 6.73 Å", "energy_meV_per_magnetic_atom": -43}, {"order": "the ground state's order (spins opposed in all of the Cu–Cu pairs at 3.56 Å and all at 6.73 Å)", "energy_meV_per_magnetic_atom": -43}, {"order": "spins opposed in half of the Cu–Cu pairs at 3.56 Å and none at 6.73 Å", "energy_meV_per_magnetic_atom": -21}, {"order": "parallel spins", "energy_meV_per_magnetic_atom": 0}]}, "ground_state": {"method": "r²SCAN", "program": "dft", "energy_above_hull_meV_per_atom": 37}, "notes_on_the_results": {"notes": ["By their coarse meshes of k-points, the list's energies can be several meV off.", "Spins are opposed in all of the Cu–Cu pairs at 3.57 Å. The spins form alternating (101) layers, 3.0 Å apart. The pairs that F bridges at over 140° are Cu–F–Cu at 3.57 Å (149°), all opposed.", "This is the lowest state found from nine collinear starts. The list's distances and energies, per Cu, are from rougher runs with fewer k-points, on the structure relaxed from parallel spins. With the two compared states relaxed and with the full k-points, this state lies 46 meV per Cu below parallel spins. The order that is lowest in the list has no final run to set against this one, so the pattern of the opposed spins is in doubt. The list leaves out further states, from −21 up.", "Without a U, the gap in r²SCAN of a compound with moments on an open d shell can be several times too narrow."]}}